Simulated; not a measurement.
{"formula": "SnS2", "space_group": "P-3m1", "property": "the elastic constants, and the bulk, shear and Young's moduli", "method": {"name": "small strains, starting from the crystal as relaxed in SCAN", "program": "VASP 6.6.1", "run_in": "SCAN", "as_run": ["VASP strained the relaxed crystal, in SCAN."], "by_quantity": ["bulk modulus: SCAN, Hill's mean"], "in_general": "The cell is strained slightly along each independent direction, its atoms are relaxed, and the elastic constants are read from the stresses, in the ground state's own method and magnetic order. The moduli are Hill's means for a dense polycrystal at 0 K. They say how a perfect crystal gives at first, and nothing of when it yields or breaks. Our DFT code, VASP or ABINIT gives the forces and stresses, and our own scripts fit the constants to them. Outside our DFT code they also relax the atoms, and they correct VASP's stress for its cutoff."}, "notes": ["VASP strained the relaxed crystal, in SCAN."], "caution": "Some of these results are doubtful; see the notes after them.", "values": {"bulk_modulus_in_GPa": 30, "shear_modulus_in_GPa": 19, "Young's_modulus_in_GPa": 47}, "structure": {"cell": {"a": 3.67, "c": 6.161}, "sites": [["Sn", "1a", 0, 0, 0], ["S", "2d", "1/3", "2/3", 0.2369]], "relaxed_in": "SCAN", "starting_structure": "a measured one from the Crystallography Open Database"}, "notes_on_the_results": {"notes": ["Elastic constants in GPa (atoms relaxed under strains of about 1%, x along a and y in the plane of a and b): C₁₁ = 134, C₁₂ = 36.7, C₁₃ = 7.0, C₃₃ = 19.2, C₄₄ = 5.7, C₁₄ = −0.1.", "A polycrystal, by Hill's mean: bulk modulus 30.3 GPa, shear modulus 19.1 GPa, Young's modulus 47.4 GPa, Poisson's ratio 0.24. The crystal is so anisotropic that the mean is only a rough guide, since Reuss's and Voigt's bounds put the bulk modulus between 17.5 and 43.1 GPa and the shear modulus between 10.5 and 27.7 GPa."]}, "run_times": {"this_calculation": ["The learned potential PET-OMat, finite-difference Hessian to precondition DFT's relaxation, 5 runs (3 atoms): 9 to 17 s each on 4 vCPUs (AMD EPYC), summing to 53 s.", "VASP, SCAN relaxation in a fixed cell for the elastic constants, 4 runs (3 atoms, 288 k-points, 3 steps): 70 to 97 s each on 16 vCPUs (AMD EPYC), summing to 5.9 min.", "VASP, SCAN relaxation in a fixed cell for the elastic constants (3 atoms, 288 k-points, 2 steps): 72 s on 4 vCPUs (AMD EPYC).", "Together these used 1.7 vCPU-hours."]}}